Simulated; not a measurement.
{"formula": "SrSnF6", "space_group": "Fm-3m", "property": "refractive index and optical absorption", "method": {"name": "r²SCAN by independent particles, moved to HSE06's gap, without excitons, local fields, phonons or spin–orbit coupling", "program": "dft", "known_error": "In our tests on 54 crystals with direct gaps over 1.2 eV, it missed the refractive index measured below the gap by 3% on average, while Abbe numbers were about a quarter too high, and absorption near the edge was often only half the measured."}, "notes": ["The onsets rest on HSE06's gap, which is too narrow in such halides, and leave out excitons, which lower a real edge and so take back part of that error. In our tests on five, that gap lay from 1.5 eV under the measured edge of absorption to 0.3 above it.", "The remaining notes are on the crystal's structure and ground state.", "The gap of a halide in r²SCAN is typically 25 to 35% too narrow, by our tests."], "caution": "The crystal's structure or ground state is in some doubt; see the notes after the results.", "structure": {"cell": {"a": 8.756}, "sites": [["Sr", "4a", 0, 0, 0], ["Sn", "4b", 0.5, 0.5, 0.5], ["F", "24e", 0.275, 0, 0]], "relaxed_in": "r²SCAN", "starting_structure": "a calculated one, made by putting other elements into a structure from the Materials Project or the Crystallography Open Database and relaxing it with the learned potential PET-OMat"}, "values": {"refractive_index_at_long_wavelengths": 1.33, "electronic_permittivity": 1.78, "refractive_index_at_589_nm": 1.34, "abbe_number": 92, "onset_of_direct_absorption_at_1_per_μm_eV": 8.68, "onset_above_band_gap_eV": 0.58, "onset_of_direct_absorption_at_10_per_μm_eV": 8.93, "direct_absorption_at_589_nm_per_μm": 0, "efficiency_of_an_ideal_solar_cell_0.5_μm_thick_by_direct_absorption_percent": 0.0}, "ground_state": {"method": "r²SCAN", "program": "dft", "energy_above_hull_meV_per_atom": 16, "magnetic_order": "none"}, "notes_on_the_results": {"notes": ["Every transition is moved up by 1.39 eV, which makes the least direct gap 8.10 eV, as in HSE06. That is also its band gap.", "The transition across r²SCAN's least direct gap, at Γ, is forbidden or nearly so: its Kane energy 2|p|²/m is under 0.01 eV. The first transition at that point whose mean Kane energy is 1 eV or more lies 0.59 eV higher.", "Direct absorption that is under 1 per μm, but can still matter in a thick piece, begins at the least direct gap of 8.10 eV.", "Up to 15 eV, the mean ε₂, smoothed, has peaks of 1.9 at 9.6 eV, 1.9 at 11.5 eV, 1.1 at 12.7 eV and 1.8 at 14.2 eV.", "The remaining notes are on the crystal's structure and ground state.", "The crystal lies 16 meV per atom above another structure of this formula, one from our own calculations in space group P4_2/m."]}, "run_times": {"this_property": ["HSE06 single point with band energies (8 atoms, 3×3×3 k-mesh, bands at 3 k-points): 7 s on 16 vCPUs (AMD EPYC).", "r²SCAN single point with independent-particle optics, 2 runs (8 atoms, 5×5×5 k-mesh): 5 s (1 k-point for the optics, 29 empty bands) and 19 s (43 empty bands) on 4 vCPUs (AMD EPYC).", "Together these used 3.5 vCPU-minutes."]}}